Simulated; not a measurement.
{"formula": "SrCaAgZn", "space_group": "Amm2", "property": "Bader charges", "method": {"name": "r²SCAN, with Bader's analysis of the density", "program": "our DFT code", "known_error": "In our tests on over 100 crystals, our DFT code's and VASP's mean charges of an element differed by 0.01 e in the median, and by about 0.3 e at most, in perchlorates, where our DFT code's match a calculation with all the electrons."}, "notes": ["A Bader charge is not an oxidation state: in a salt it's usually smaller, and in an alloy it also counts how the atoms share the space.", "Our own script averages the atoms' charges, and gives any maximum of the density on a bond between two like atoms of a non-metal or metalloid to those atoms.", "Electrons between the atoms, as in an electride, count as an atom's unless the density has a maximum there."], "values": {"mean_charges_e": {"Sr": 1.27, "Ca": 1.3, "Ag": -1.43, "Zn": -1.14}, "mean_basin_volumes_Å3": {"Sr": 22.9, "Ca": 18.1, "Ag": 39.3, "Zn": 36.2}}, "structure": {"cell": {"a": 4.555, "b": 4.364, "c": 11.721}, "sites": [["Sr", "2a", 0, 0, 0], ["Ca", "2b", 0.5, 0, 0.2854], ["Ag", "2b", 0.5, 0, 0.5893], ["Zn", "2a", 0, 0, 0.7139]], "relaxed_in": "r²SCAN", "starting_structure": "a calculated one from the Alexandria database"}, "ground_state": {"method": "r²SCAN", "program": "our DFT code", "energy_above_hull_meV_per_atom": 24, "magnetic_order": "none"}, "run_times": {"this_property": ["Our DFT code, r²SCAN single point with Bader charges (4 atoms, 1,920 k-points): 52 s on 4 vCPUs (AMD EPYC)."]}}